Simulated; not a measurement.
{"formula": "Mn2Pd8In", "space_group": "C2/m", "property": "magnetocrystalline anisotropy and orbital moments", "method": {"name": "r²SCAN with spin–orbit coupling, in the projected form, by second variation, summed by tetrahedra", "program": "dft", "known_error": "On 20 ferromagnetic metals in our tests, given their measured structures and orders, it had the measured easy direction for 16 and the anisotropy constant within a factor of two for 10, but another order can reverse its sign. r²SCAN has no unique form for spins that can tilt. On 60 random magnets with small cells, in the DFT code but with smearing, older PAW data and coarser k-meshes, the spin–orbit part in its multicollinear form, which we trust less, differed from the projected form's by a median of 21%, and had the other sign for 6. In the projected form, second variation came within 10% of self-consistent runs for 56 of the 58 of those that had both."}, "notes": ["In the calculated order, spins are opposed in all of the Mn–Mn pairs at 2.92 Å and in none at 4.01 Å. The real crystal's pattern can be another.", "The anisotropy is for 0 K, and includes the dipolar energy. We haven't tested the orbital moments against measurements.", "An element's sites are numbered as they come in the structure.", "The remaining notes are on the crystal's structure and ground state.", "r²SCAN can give a metal moments that are too large, or that the real one lacks, and can choose the wrong order."], "caution": "Some of these results are doubtful; see the notes after them.", "structure": {"cell": {"a": 14.06, "b": 4.012, "c": 6.185, "beta": 105.45}, "sites": [["Mn", "4i", 0.2753, 0, 0.3532], ["Pd", "4i", 0.0972, 0, 0.4627], ["Pd", "4i", 0.1818, 0, 0.9156], ["Pd", "4i", 0.356, 0, 0.8031], ["Pd", "4i", 0.4556, 0, 0.2744], ["In", "2a", 0, 0, 0]], "relaxed_in": "r²SCAN", "starting_structure": "a calculated one from the Alexandria database"}, "values": {"anisotropy_constant_MJ_per_m3": 0.078, "anisotropy_energy_meV_per_magnetic_atom": 0.041, "easy_axis": "b", "hard_axis": "[4 0 −1]", "direction_is_clear_of_the_k_point_error": true, "orbital_moments_μB": {"spins along b": {"Mn": 0.017, "Pd1": 0.002, "Pd4": -0.003}, "spins along [0.16 0 1]": {"Mn": 0.016, "Pd1": 0.002, "Pd4": 0.004}}}, "ground_state": {"method": "r²SCAN", "program": "dft", "energy_above_hull_meV_per_atom": 16, "magnetic_order": "antiferromagnetic"}, "notes_on_the_results": {"notes": ["Spin–orbit coupling is added to the collinear state by second variation. In r²SCAN the spin moments within atomic spheres are Mn ±4.16 μB.", "The easiest direction is b. Spins along [0.16 0 1] cost 0.041 meV per magnetic atom more, and along [4 0 −1], the hardest, 0.092. The barrier between the first two is K = 0.078 MJ/m³, to within about 0.034 from the k-points and how they are summed.", "In meV per magnetic atom, the energy along [0.16 0 1] less that along b is made of +0.0187 from spin–orbit coupling in second variation with smearing, −0.0017 from removing the smearing and +0.0241 from the dipolar fields between the atoms (without a sample's shape). Half the change in each element's spin–orbit energy is Mn +0.0984, Pd −0.0541, In −0.0130. That splits what two elements cause together equally between them, and would add up to the first part if second order were exact.", "Orbital moments are means over a site's atoms, projected on orthogonalised (Löwdin) atomic orbitals, in second variation, and positive where parallel to the atom's spin.", "The elements' parts nearly cancel, so second variation may be far off a self-consistent result.", "The dipolar part is summed over the spin density of the run without spin–orbit coupling. It leaves out each atom's field on itself, taking an atom to be all the points that lie nearest to it. With touching spheres as the atoms, it would be +0.0243 meV per magnetic atom, in place of +0.0241.", "In its projected form, r²SCAN sees the spin density only along the direction that is being tested, so a tilt of the spins away from that direction has no exchange field.", "The finest k-mesh has 6,561 points. The directions' energies are summed on it by tetrahedra, which have no smearing but converge more slowly with the k-mesh. The density, the spin and orbital moments and the elements' shares have a Gaussian smearing of 0.1 eV. The PAW data and the cutoff, of 528 eV, are the defaults of the DFT code."]}, "run_times": {"this_property": ["r²SCAN single point (11 atoms, 243 k-points, spin-polarised): 1.9 min on 8 vCPUs (Intel Xeon).", "NumPy and SciPy, dipolar sum over the spin density: 8 s on 8 vCPUs (Intel Xeon).", "r²SCAN single point with force-theorem magnetic anisotropy, continued from the converged state, 2 runs (11 atoms, 243 k-points, spin-polarised): 13 min (1,944-point k-mesh for the non-self-consistent bands) and 23 min (6,561-point k-mesh for the non-self-consistent bands) on 8 vCPUs (Intel Xeon).", "Together these used 5.1 vCPU-hours."]}}